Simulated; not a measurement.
{"formula": "Li3SbO4", "space_group": "P2/c", "property": "elastic stiffness", "method": {"name": "r²SCAN, from the stresses under strains of about 1% with the atoms relaxed, at 0 K", "program": "dft", "known_error": "In our tests of r²SCAN on semiconductors and insulators without moments, the bulk modulus was typically 6% from the measured one (167 crystals), and the shear modulus 4%, mostly too high (57)."}, "notes": ["The constants are the independent ones, in Voigt's notation, with x along a and y in the plane of a and b.", "The first three moduli are a polycrystal's, as Hill's means of Reuss's and Voigt's bounds, and they give the sound speeds and the Debye temperature. The hydrostatic bulk modulus is a single crystal's, in the limit of zero pressure. The minimum conductivity is Cahill's estimate of what vibrations alone would carry in the same solid fully disordered, at high temperature, and isn't the crystal's.", "An elastically stable crystal can still have unstable vibrations.", "The values leave out spin–orbit coupling.", "The remaining notes are on the crystal's structure and ground state.", "The gap in r²SCAN is typically 20 to 30% too narrow, by our tests."], "values": {"bulk_modulus_GPa": 97.6, "shear_modulus_GPa": 64.1, "young_modulus_GPa": 158, "poisson_ratio": 0.23, "elastically_stable": true, "elastic_constants_GPa": {"C11": 169, "C12": 54.5, "C13": 35.1, "C22": 181, "C23": 48.9, "C33": 263, "C44": 70.0, "C55": 56.3, "C66": 68.4, "C15": 25.1, "C25": -25.4, "C35": -12.0, "C46": -25.7}, "density_g_per_cm3": 4.55, "hydrostatic_bulk_modulus_GPa": 96.4, "bulk_modulus_bounds_GPa": [96.4, 98.8], "shear_modulus_bounds_GPa": [57.7, 70.5], "universal_anisotropy_index": 1.1, "bulk_over_shear_modulus": 1.52, "young_moduli_along_x_y_z_GPa": [130, 139, 245], "linear_compressibilities_along_x_y_z_per_TPa": [4.17, 3.62, 2.59], "longitudinal_sound_speed_km_per_s": 6.34, "transverse_sound_speed_km_per_s": 3.75, "mean_sound_speed_km_per_s": 4.16, "debye_temperature_K": 586, "minimum_lattice_thermal_conductivity_W_per_m_K": 1.7}, "structure": {"cell": {"a": 5.113, "b": 6.079, "c": 5.113, "beta": 108.54}, "sites": [["Li", "2e", 0, 0.0709, 0.25], ["Li", "2e", 0, 0.6469, 0.25], ["Li", "2f", 0.5, 0.8891, 0.25], ["Sb", "2f", 0.5, 0.3555, 0.25], ["O", "4g", 0.255, 0.1386, 0.0227], ["O", "4g", 0.2762, 0.3977, 0.5061]], "relaxed_in": "r²SCAN", "starting_structure": "a measured one from the Crystallography Open Database"}, "ground_state": {"method": "r²SCAN", "program": "dft", "energy_above_hull_meV_per_atom": 0, "magnetic_order": "none"}, "run_times": {"this_property": ["r²SCAN relaxation in a fixed cell for the elastic constants, 9 runs (16 atoms, 126 k-points): from 6 s (1 step) to 17 s (5 steps) on 16 vCPUs (AMD EPYC), summing to 1.8 min."]}}